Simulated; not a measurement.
{"formula": "YBiV2O8", "space_group": "I-4m2", "property": "vacancy", "of": {"defect": "V vacancy", "site": ["V", "2b", 0, 0, 0.5], "charge": 0}, "method": {"name": "r²SCAN supercell, relaxed in a fixed cell", "program": "dft", "known_error": "In 25 pure metals the vacancy's energy was 0.3 eV from the measured one on average and up to 1.1 eV off, and five vacancies other than O's in compounds with a gap were 0.2 to 1.1 eV too low; no alloy or metallic compound was checked, and of magnetic compounds only two oxides, whose O vacancies were 0.3 and 0.9 eV too high."}, "notes": ["It is in a supercell of 72 atoms that repeats every 10.2 Å.", "In the compound the chemical potential of V is at most its element's, and wherever it is lower, the vacancy costs less by as much.", "Only the neutral defect was calculated, though in a crystal with a gap a charged one may cost less.", "An element's sites are numbered in the order in which the structure lists them.", "The values leave out spin–orbit coupling."], "structure": {"cell": {"a": 7.219, "c": 6.362}, "sites": [["Y", "2a", 0, 0, 0], ["Bi", "2c", 0, 0.5, 0.25], ["V", "2b", 0, 0, 0.5], ["V", "2d", 0, 0.5, 0.75], ["O", "8i", 0.1795, 0, 0.6749], ["O", "8i", 0.3148, 0, 0.0816]], "relaxed_in": "r²SCAN", "starting_structure": "a calculated one from the Materials Project"}, "values": {"formation_energy_with_its_atom_put_in_its_element_eV": 12.31, "the_same_with_no_atom_moved_eV": 16.76, "element_as": "bcc V (space group Im-3m)", "change_of_net_moment_muB": 1.0}, "ground_state": {"method": "r²SCAN", "program": "dft", "energy_above_hull_meV_per_atom": 5, "magnetic_order": "none"}, "notes_on_the_results": {"notes": ["Of the sites that DFT relaxed, the cheapest is V1.", "Relaxing moves the nearest atoms: 4 O by between 1.02 Å inwards and 0.15 Å outwards. That counts only the distance from the site, and the whole move is up to 1.76 Å. The distances that shorten by 0.4 Å or more, to under 3.6 Å, are 2 O–O from 2.88 to 1.34 Å, 1 Bi–Y from 3.94 to 3.50 Å, 1 O–Y from 4.48 to 2.89 Å, 1 O–O from 2.59 to 2.19 Å, 1 O–O from 3.90 to 2.89 Å and 1 O–O from 5.19 to 3.57 Å.", "The crystal's gap in r²SCAN is 3.06 eV, and the vacancy leaves 4.0 electrons in it, about 0.4 eV above the valence band, and 1.0 empty states in it, about 2.2 eV above the valence band. Further filled levels lie up to about 0.2 eV above the valence band.", "A learned potential (PET-OMat) gave DFT its first guesses. It also pushed the atoms around this vacancy to look for other minima, and the lowest that it reached in that way led DFT to a higher form. Ten further starting structures for DFT had a new bond or two between the vacancy's anions, or one anion moved into the empty site. One of the second kind gave the lowest form. Also relaxed: V1 from a starting structure with bonded anions, 0.07 eV higher (its largest move is O's 1.61 Å, its shortest new contact is O–O at 1.32 Å and its highest filled level lies about 0.6 eV above the valence band); V2 from a pushed guess, 0.55 eV higher (its largest move is O's 1.92 Å, its shortest new contact is O–O at 1.31 Å and its highest filled level lies about 0.5 eV above the valence band); V1 from a pushed guess, 0.83 eV higher (its largest move is O's 0.88 Å, its shortest new contact is O–O at 1.20 Å and its highest filled level lies about 0.5 eV above the valence band); V1 from a starting structure with bonded anions, 1.14 eV higher; V2 from a starting structure with bonded anions, 1.46 eV higher; V1 from a starting structure with bonded anions, 2.08 eV higher; V2 from a starting structure with bonded anions, 2.26 eV higher; V2 from a starting structure with bonded anions, 2.45 eV higher; V2 from the undistorted crystal, 4.14 eV higher; V1 from the undistorted crystal, 4.27 eV higher.", "The remaining notes are on the crystal's structure and ground state.", "Without spin–orbit coupling, a wide gap in r²SCAN of an oxide of Bi is typically within about 10% of the measured edge of absorption."]}, "run_times": {"this_property": ["The learned potential PET-OMat, relaxations of a supercell with a vacancy (71 atoms, 2 defect positions): 2.4 min on 16 vCPUs (Intel Xeon).", "r²SCAN relaxation in a fixed cell, 29 runs (9 k-points): from 25 s (71 atoms, 8 steps) to 3.8 min (71 atoms, spin-polarised, 16 steps) on 16 vCPUs, summing to 35 min.", "r²SCAN single point, 33 runs (71 atoms, spin-polarised): from 18 s to 2.0 min (both of those: 9 k-points) on 16 vCPUs, summing to 24 min.", "r²SCAN single point, 2 runs (12 atoms): 6 s (54 k-points) and 6 s (96 k-points) on 4 vCPUs (AMD EPYC).", "Together these used 16 vCPU-hours.", "Its runs, timed or not, include those on the perfect crystal, but not any shared ones behind its element's energy."]}}